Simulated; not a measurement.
{"formula": "AgMg2GaS4", "space_group": "I-42m", "property": "effective masses", "method": {"name": "r²SCAN without spin–orbit coupling or phonons, as the bare bands' conductivity masses, averaged over each edge's carriers at 300 K", "program": "The DFT code and BoltzTraP2 26.3.1", "known_error": "In our tests against HSE06 with spin–orbit coupling, r²SCAN's mean masses were 8% off for the electrons of 12 semiconductors and 13% off for the holes of nine, which were mostly too light."}, "notes": ["A carrier's mass is the harmonic mean over directions.", "The distance to the next band is the least at one k-point, among the states within 0.1 eV of the edge.", "Coordinates of k are in the reciprocal axes of the conventional cell.", "The remaining notes are on the crystal's structure and ground state.", "r²SCAN puts Cu's and Ag's filled d levels too high, so such a compound's gap is typically 0.6 to 1.1 eV too narrow, and can close."], "structure": {"cell": {"a": 5.737, "c": 10.746}, "sites": [["Ag", "2a", 0, 0, 0], ["Mg", "4d", 0, 0.5, 0.25], ["Ga", "2b", 0, 0, 0.5], ["S", "8i", 0.2286, 0.2286, 0.3763]], "relaxed_in": "r²SCAN", "starting_structure": "a calculated one from the Alexandria database"}, "values": {"electron_mass_mₑ": 0.25, "electron_masses_by_direction_mₑ": {"in the ab plane": 0.25, "along c": 0.27}, "electron_density_of_states_mass_mₑ": 0.25, "effective_density_of_conduction_states_at_300_K_per_cm3": 3.1e+18, "conduction_bottom_at": "Γ", "distance_to_the_next_conduction_band_eV": 0.9, "hole_mass_mₑ": 2.9, "hole_masses_by_direction_mₑ": {"in the ab plane": 2.3, "along c": 6.1}, "hole_density_of_states_mass_mₑ": 6.8, "effective_density_of_valence_states_at_300_K_per_cm3": 4.5e+20, "valence_top_at": "near k = (0.63, 0, 0)", "distance_to_the_next_valence_band_eV": 0.25}, "ground_state": {"method": "r²SCAN", "program": "dft", "energy_above_hull_meV_per_atom": 12, "magnetic_order": "none"}, "run_times": {"this_property": ["r²SCAN single point with band energies, 3 runs (8 atoms, 75 k-points): from 3 s (bands at 1 k-point) to 15 s (bands at 44 k-points) on 4 vCPUs (AMD EPYC), summing to 24 s.", "r²SCAN single point with band energies, 4 runs (8 atoms, 75 k-points): from 6 s (bands at 212 k-points) to 17 s (bands at 320 k-points) on 16 vCPUs, summing to 40 s.", "BoltzTraP2, band interpolation and Boltzmann transport (8 atoms, 4 bands, 507 irreducible k-points): 18 s on 4 vCPUs (AMD EPYC).", "Together these used 13 vCPU-minutes."]}}